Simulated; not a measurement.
{"formula": "Na4Mn3TiSe8", "space_group": "R-3m", "property": "magnetic ground state among collinear orders", "method": {"name": "r²SCAN", "program": "dft", "known_error": "On metals of V to Ni other than oxides and halides in our tests, it told rightly whether a magnet has a net moment or is an antiferromagnet in 82 of 96, made strong magnets' net moments 14% too large on average, and gave moments to 13 of 22 that have no magnetic order. Its competing phases and elements may have used any of our builds. Put on one zero, their energies agreed within 0.13 meV per atom in nine of ten, but about one magnetic run in fifty ended in another state."}, "notes": ["The moments are spins alone, and a site's is that within a sphere whose radius is about 0.4 of its atom's shortest bond.", "A label such as Se1 counts that element's sites, in the structure's order.", "The polarisation is averaged over about 0.1 eV.", "Without a U, r²SCAN can turn an insulating sulfide or selenide with moments into a metal, as r²SCAN did GaV₄S₈ in our tests, though most such metals had no gap in HSE06 either.", "r²SCAN can give a metal moments that are too large, or that the real one lacks, and can choose the wrong order."], "caution": "Some of these results are doubtful; see the notes after them.", "values": {"magnetic_order": "ferromagnetic", "kind_of_order_is_decided_in_this_method": false, "net_moment_μB_per_formula_unit": 13.0, "magnetisation_T": 0.44, "site_moments_μB": {"Mn": 4.11, "Ti": 0.36, "Se1": -0.07, "Se2": -0.06}, "spin_polarisation_at_fermi_level_percent": 100, "whole_band_gap_of_the_insulating_spin_eV": 1.28, "list_of_orders": [{"order": "parallel spins", "energy_meV_per_magnetic_atom": 0}, {"order": "spins opposed in none of the Mn–Mn pairs at 3.81 Å and half at 7.20 Å", "energy_meV_per_magnetic_atom": 3.8}, {"order": "spins opposed in none of the Mn–Mn pairs at 3.81 Å and all at 7.20 Å", "energy_meV_per_magnetic_atom": 8.9}, {"order": "spins opposed in 2/3 of the Mn–Mn pairs at 3.81 Å and 2/3 at 7.20 Å (0.1 μB on Ti)", "energy_meV_per_magnetic_atom": 17.4}]}, "structure": {"cell": {"a": 7.624, "c": 20.561}, "sites": [["Na", "3a", 0, 0, 0], ["Na", "9e", 0.5, 0, 0], ["Mn", "9d", 0.5, 0, 0.5], ["Ti", "3b", 0, 0, 0.5], ["Se", "6c", 0, 0, 0.2355], ["Se", "18h", 0.1633, 0.8367, 0.5699]], "relaxed_in": "r²SCAN", "starting_structure": "a calculated one from the Alexandria database"}, "ground_state": {"method": "r²SCAN", "program": "dft", "energy_above_hull_meV_per_atom": 2}, "notes_on_the_results": {"notes": ["By their coarse meshes of k-points, the list's energies can be several meV off.", "The magnetic order is undecided, since the lowest states are too close to rank with confidence. One of them has opposed spins and no net moment, and the values are for another.", "This is the lowest state found from 14 collinear starts. The list's distances and energies, per Mn or Ti atom, are from rougher runs with fewer k-points, on the structure relaxed from parallel spins. With the full k-points, and relaxed only where that promised a gain, the best other state of short period (spins opposed in none of the pairs at 3.81 Å and all at 7.20 Å) lies 7.3 meV per Mn or Ti atom higher. An order that turns over less often, as with two layers up and two down, or unevenly, as with one spin in four, lies closer to parallel spins, at +3.7 meV per Mn or Ti atom with the full k-points, but isn't counted as the best other state. The list leaves out further states, from +21 up.", "The Ti ions lie on a symmetry axis and, by a rough count from the net moment, may have their d level partly filled, and no run started from a Jahn–Teller distortion that alternates from ion to ion. So r²SCAN could have missed a gap that needs such a distortion, or an order of the orbitals or charges.", "It is a half-metal, with its gap in the minority spin."]}}